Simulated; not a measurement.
{"material": "amorphous SiO₂/largely crystalline HfO₂ with an oxide layer of 75% Ba and 25% Dy", "family": "dipole layers between amorphous silica and largely crystalline hafnia", "design": {"dopant": "Ba", "codopant": "Dy", "share": 25}, "added_cations_1e14_per_cm2": {"Ba": 5.44, "Dy": 1.81}, "method": "Learned potentials made this structure. NEP89 quenched the two films, and PET-MAD relaxed them, and then, with every mass set to 25 u, melted the middle of the stack at 5000 K, held it at 3200 K for 4.5 ps, cooled it to 1400 K in 9 ps and then to 100 K, and relaxed it. r²SCAN in our DFT code at 500 eV (PAW, Γ point, dipole correction) then relaxed it for up to 12 steps, towards 0.12 eV/Å. Atoms tagged 0 stayed where the potentials put them, and those tagged 2 moved as one body. The undoped stacks' and crystalline oxides' values were calculated beforehand in our DFT code, with the same PAW files. A threshold shift is the vacuum step of a blank, which is the same stack with a layer of HfO₂, less this stack's. The learned potential is poor for open 4f shells, so it melted Y in place of Dy, and only the DFT relaxation tells the two apart. There Dy is trivalent, with its 4f electrons held in the core, so their levels are left out of the gap.", "check_against_measurements": "This method missed its check: for six elements, differences between mean shifts were 0.32 V off, where 0.25 was allowed and predicting no change gives 0.44. That supports a large change's direction, and not its size. The other quantities are unchecked. No measured shift was compared for Ba. Measured with Dy alone, in other stacks: about −0.25 V from a 1 nm cap, of which an unknown share reached the interface (Van Elshocht et al., Journal of Vacuum Science and Technology B 27, 209, 2009).", "limits": "There is no silicon channel, gate metal or fixed charge, and the layer was put at the interface by hand. The potentials have no explicit long-range electrostatics. PET-MAD's energies favour large dipoles more than r²SCAN's do, so it probably exaggerates differences between layers. The slab's free faces can set its gap. The melt's height is fixed by an assumed volume for each oxide, which the added thickness mostly repeats.", "note": "This is one small glass. Its step scatters from glass to glass by 0.6 to 1.2 V, depending on the layer, so only the mean of many is a prediction. A state's shares are as our DFT code divides it among the atoms, and another division would give other shares.", "caution": "Some of these results are doubtful; see the notes after them.", "zero_of_the_shifts": "The blank only adds HfO₂ to HfO₂, which should shift nothing, yet its vacuum step lies 0.26 ± 0.05 V from that of the stack with no layer, for an unknown cause. So the zero of these shifts is unsure by about that much, and those from the blank were mostly more negative than the measured ones.", "threshold_shift_of_all_cells_V": {"mean": -1.202, "standard_error": 0.08, "cells": 128, "mean_from_the_stack_with_no_layer": -0.937}, "r2SCAN": {"vacuum_step_hafnia_less_silica_eV": -1.396, "slab_gap_eV": 3.538, "highest_filled_state_shares": {"O": 0.92, "Si": 0.01, "Hf": 0.0, "Dy": 0.02, "Ba": 0.05}, "lowest_empty_state_shares": {"O": 0.39, "Si": 0.0, "Hf": 0.61, "Dy": 0.0, "Ba": 0.0}, "threshold_shift_V": 0.849, "largest_force_left_eV_per_angstrom": 0.059, "dopants": {"Ba": {"effective_coordination_number": 5.05, "oxygen_bond_angstrom": 2.672, "share_of_its_oxygens_on_Si": 0.74, "share_of_its_oxygens_on_Hf": 0.26}, "Dy": {"effective_coordination_number": 4.8, "oxygen_bond_angstrom": 2.2, "share_of_its_oxygens_on_Si": 0.38, "share_of_its_oxygens_on_Hf": 0.38}}, "Si_O_Si_bridges": 42, "oxygens_on_one_Si": 12, "O_O_bonds": 0}, "structure_from_the_learned_potentials": {"cell_angstrom": [10.5, 10.5, 30.0], "elements": "O O Si Si O O O O O Si O O O Si Si Si O O Si O Si O O Si O Si O Si O O O O O O O Si Si O Si O Si Si Si O O O Si Si O Si O O O O Si O O Si O O O O O O Si O O O O O Si O Hf O O O O Hf Hf Hf O O O O O Hf O Hf O Hf O O O O Hf Hf O O Hf O O O Hf Hf Hf O O O O Hf O O Hf O O Hf Hf O O O O O O O O Hf O Hf O O O O Hf O O O Hf Hf O Hf O O Hf O Dy O O Ba O O O Ba Ba Ba O O Ba Dy O Ba O", "tags": "01011100010100111110101100111011011000000010000101000001101110110101001122121222111121212111222212121112122211222112112212211112111212212221121211111111111111111", "positions_angstrom": [[4.548, 9.423, 6.459], [9.76, 3.479, 9.569], [1.286, 8.733, 9.068], [0.491, 2.489, 9.908], [4.015, 1.951, 13.898], [4.203, 2.487, 11.181], [8.358, 1.677, 8.629], [8.595, 7.397, 7.922], [8.01, 4.345, 7.734], [4.333, 6.44, 10.479], [7.079, 8.586, 5.969], [0.008, 1.382, 10.996], [4.397, 6.359, 8.846], [4.321, 5.8, 7.349], [4.786, 9.457, 11.252], [3.301, 2.282, 12.535], [8.814, 5.9, 10.045], [7.233, 7.462, 12.432], [7.727, 8.731, 11.566], [0.946, 1.65, 8.611], [9.306, 7.219, 9.396], [2.76, 8.645, 8.38], [6.066, 1.546, 9.888], [1.089, 5.219, 17.078], [8.089, 6.135, 5.743], [7.242, 4.876, 6.39], [9.698, 0.138, 14.899], [4.423, 1.554, 9.868], [4.084, 0.009, 10.172], [6.336, 0.711, 5.487], [4.575, 9.884, 12.755], [2.978, 5.69, 10.968], [6.229, 2.314, 7.526], [4.106, 8.008, 10.873], [2.521, 3.699, 12.768], [0.662, 1.818, 7.0], [0.393, 9.435, 6.393], [3.767, 2.085, 8.461], [6.037, 2.273, 5.929], [2.039, 2.406, 6.424], [8.977, 3.139, 8.198], [6.831, 1.205, 8.527], [1.043, 0.242, 11.53], [0.237, 0.528, 6.094], [6.647, 10.227, 7.906], [4.456, 2.57, 5.788], [3.451, 2.866, 7.043], [9.689, 9.566, 13.695], [1.895, 8.942, 5.951], [1.908, 4.616, 11.558], [9.952, 2.892, 6.915], [6.951, 3.549, 5.417], [3.434, 4.455, 7.326], [9.718, 8.455, 5.8], [8.378, 7.651, 6.335], [2.117, 3.942, 16.991], [1.631, 3.5, 10.399], [3.227, 8.516, 6.806], [0.535, 9.892, 12.781], [0.737, 5.469, 12.186], [2.251, 1.11, 12.122], [3.613, 6.975, 6.479], [2.707, 0.01, 16.765], [5.525, 5.859, 11.421], [6.135, 9.835, 6.409], [8.83, 8.477, 10.398], [0.512, 7.299, 9.244], [8.403, 9.782, 12.654], [0.296, 9.447, 8.006], [5.799, 5.492, 6.783], [5.976, 6.471, 12.96], [1.41, 9.602, 10.435], [1.413, 0.044, 23.053], [5.248, 8.798, 22.574], [8.571, 5.589, 19.664], [0.045, 0.047, 24.526], [0.848, 6.995, 20.711], [9.25, 1.793, 24.153], [1.412, 7.044, 23.052], [9.25, 8.792, 24.156], [3.327, 5.356, 19.054], [6.568, 0.519, 15.286], [3.747, 7.136, 20.747], [7.918, 3.487, 17.257], [5.293, 7.047, 24.532], [7.33, 7.017, 18.86], [8.105, 0.043, 24.582], [4.861, 5.343, 20.49], [2.525, 1.794, 22.77], [10.283, 5.077, 20.452], [3.921, 0.069, 20.398], [3.898, 3.49, 20.629], [0.046, 7.046, 24.527], [8.105, 3.544, 24.58], [3.997, 8.792, 24.157], [6.662, 7.044, 23.058], [6.11, 5.274, 18.874], [10.498, 5.299, 22.569], [2.62, 0.074, 18.684], [7.773, 1.794, 22.77], [10.357, 5.219, 16.072], [8.809, 8.38, 19.427], [7.501, 3.724, 19.162], [1.413, 3.544, 23.052], [4.972, 8.798, 20.43], [8.104, 7.043, 24.583], [5.293, 0.046, 24.531], [7.774, 5.295, 22.769], [3.78, 1.908, 18.679], [5.079, 1.782, 20.398], [7.776, 8.793, 22.77], [5.294, 3.546, 24.532], [3.997, 5.293, 24.158], [9.218, 3.227, 20.18], [1.206, 3.526, 20.872], [3.998, 1.792, 24.159], [7.66, 10.366, 19.233], [6.319, 7.064, 20.864], [10.498, 8.798, 22.57], [5.247, 5.298, 22.575], [1.76, 6.717, 17.181], [0.045, 3.545, 24.525], [2.852, 3.544, 24.58], [8.391, 3.082, 14.481], [9.201, 0.202, 20.516], [0.041, 1.719, 20.466], [6.38, 3.601, 20.937], [6.662, 0.043, 23.059], [6.38, 10.472, 20.968], [6.691, 1.747, 19.093], [8.775, 0.192, 17.698], [2.853, 0.043, 24.581], [2.397, 7.19, 19.109], [10.498, 1.798, 22.567], [2.526, 8.794, 22.766], [1.213, 0.044, 20.963], [9.249, 5.294, 24.154], [6.661, 3.544, 23.058], [5.246, 1.799, 22.574], [2.518, 3.453, 19.06], [3.664, 8.668, 18.714], [2.852, 7.043, 24.579], [10.409, 8.962, 20.473], [2.525, 5.294, 22.768], [8.23, 1.504, 16.015], [1.116, 8.966, 18.886], [6.816, 5.398, 13.828], [1.824, 1.916, 15.423], [6.299, 8.861, 18.816], [0.706, 4.982, 18.712], [1.197, 1.723, 18.83], [8.798, 4.803, 12.109], [4.857, 9.339, 15.402], [9.988, 8.449, 16.715], [7.815, 6.816, 16.997], [9.981, 8.067, 14.161], [6.492, 1.5, 13.068], [8.18, 4.932, 15.64], [6.409, 9.442, 10.915], [2.034, 7.512, 13.055], [4.727, 7.142, 13.692]]}, "structure_after_r2SCAN": {"cell_angstrom": [10.5, 10.5, 30.0], "elements": "O O Si Si O O O O O Si O O O Si Si Si O O Si O Si O O Si O Si O Si O O O O O O O Si Si O Si O Si Si Si O O O Si Si O Si O O O O Si O O Si O O O O O O Si O O O O O Si O Hf O O O O Hf Hf Hf O O O O O Hf O Hf O Hf O O O O Hf Hf O O Hf O O O Hf Hf Hf O O O O Hf O O Hf O O Hf Hf O O O O O O O O Hf O Hf O O O O Hf O O O Hf Hf O Hf O O Hf O Dy O O Ba O O O Ba Ba Ba O O Ba Dy O Ba O", "tags": "01011100010100111110101100111011011000000010000101000001101110110101001122121222111121212111222212121112122211222112112212211112111212212221121211111111111111111", "positions_angstrom": [[4.548, 9.423, 6.459], [9.757, 3.46, 9.571], [1.286, 8.733, 9.068], [0.471, 2.456, 9.917], [4.042, 1.909, 13.853], [4.18, 2.475, 11.155], [8.358, 1.677, 8.629], [8.595, 7.397, 7.922], [8.01, 4.345, 7.734], [4.308, 6.38, 10.449], [7.079, 8.586, 5.969], [-0.03, 1.326, 10.978], [4.397, 6.359, 8.846], [4.321, 5.8, 7.349], [4.635, 9.364, 11.328], [3.303, 2.314, 12.533], [8.85, 5.853, 10.042], [7.262, 7.267, 12.449], [7.678, 8.596, 11.62], [0.946, 1.65, 8.611], [9.299, 7.188, 9.396], [2.76, 8.645, 8.38], [6.057, 1.503, 9.889], [0.577, 4.444, 16.895], [8.089, 6.135, 5.743], [7.242, 4.876, 6.39], [9.724, -0.257, 14.995], [4.411, 1.523, 9.866], [4.077, -0.016, 10.225], [6.336, 0.711, 5.487], [4.157, 9.639, 12.805], [2.962, 5.628, 10.907], [6.229, 2.314, 7.526], [4.039, 7.93, 10.834], [2.576, 3.742, 12.775], [0.662, 1.818, 7.0], [0.393, 9.435, 6.393], [3.767, 2.085, 8.461], [6.037, 2.273, 5.929], [2.039, 2.406, 6.424], [8.977, 3.139, 8.198], [6.831, 1.205, 8.527], [1.039, 0.232, 11.544], [0.237, 0.528, 6.094], [6.647, 10.227, 7.906], [4.456, 2.57, 5.788], [3.451, 2.866, 7.043], [9.735, 9.348, 13.663], [1.895, 8.942, 5.951], [1.906, 4.596, 11.562], [9.952, 2.892, 6.915], [6.951, 3.549, 5.417], [3.434, 4.455, 7.326], [9.718, 8.455, 5.8], [8.378, 7.651, 6.335], [1.548, 3.133, 16.782], [1.602, 3.446, 10.445], [3.227, 8.516, 6.806], [0.559, 9.921, 12.839], [0.752, 5.461, 12.187], [2.199, 1.165, 12.138], [3.613, 6.975, 6.479], [2.426, -0.845, 16.566], [5.533, 5.772, 11.307], [6.135, 9.835, 6.409], [8.712, 8.418, 10.379], [0.512, 7.299, 9.244], [8.432, 9.608, 12.679], [0.296, 9.447, 8.006], [5.799, 5.492, 6.783], [5.989, 6.241, 12.86], [1.405, 9.589, 10.452], [0.831, -0.802, 22.864], [4.666, 7.952, 22.385], [8.032, 4.766, 19.488], [-0.537, -0.798, 24.337], [0.299, 6.165, 20.521], [8.668, 0.948, 23.965], [0.83, 6.198, 22.863], [8.668, 7.947, 23.967], [2.79, 4.516, 18.874], [6.441, 0.008, 15.02], [3.197, 6.285, 20.584], [7.467, 2.756, 17.12], [4.711, 6.201, 24.343], [6.796, 6.202, 18.687], [7.523, -0.802, 24.393], [4.312, 4.501, 20.296], [1.943, 0.948, 22.581], [9.739, 4.238, 20.257], [3.373, -0.748, 20.183], [3.339, 2.645, 20.441], [-0.536, 6.201, 24.338], [7.523, 2.699, 24.392], [3.415, 7.947, 23.968], [6.08, 6.198, 22.869], [5.578, 4.45, 18.689], [9.916, 4.454, 22.38], [2.128, -0.77, 18.456], [7.191, 0.949, 22.581], [9.831, 4.596, 15.913], [8.242, 7.554, 19.296], [6.968, 2.902, 19.0], [0.831, 2.698, 22.864], [4.42, 7.96, 20.248], [7.522, 6.198, 24.394], [4.711, -0.8, 24.342], [7.192, 4.449, 22.58], [3.262, 1.104, 18.46], [4.535, 0.956, 20.194], [7.194, 7.948, 22.581], [4.712, 2.7, 24.344], [3.415, 4.448, 23.97], [8.694, 2.392, 19.978], [0.668, 2.692, 20.672], [3.416, 0.947, 23.97], [7.109, 9.522, 19.034], [5.765, 6.238, 20.675], [9.916, 7.953, 22.381], [4.665, 4.453, 22.386], [1.287, 5.91, 17.027], [-0.537, 2.7, 24.336], [2.27, 2.699, 24.392], [8.117, 2.492, 14.356], [8.682, -0.605, 20.252], [-0.471, 0.886, 20.277], [5.818, 2.766, 20.753], [6.08, -0.803, 22.87], [5.818, 9.624, 20.777], [6.161, 0.924, 18.908], [8.103, -0.761, 17.421], [2.271, -0.802, 24.392], [1.856, 6.355, 18.952], [9.916, 0.953, 22.379], [1.944, 7.949, 22.577], [0.659, -0.794, 20.791], [8.667, 4.448, 23.966], [6.079, 2.699, 22.869], [4.664, 0.954, 22.386], [1.975, 2.619, 18.859], [3.121, 7.823, 18.569], [2.27, 6.198, 24.391], [9.87, 8.136, 20.275], [1.943, 4.449, 22.579], [8.046, 0.891, 15.918], [0.574, 8.161, 18.68], [6.751, 5.05, 13.633], [1.804, 1.123, 15.151], [5.731, 8.028, 18.612], [0.164, 4.172, 18.516], [0.677, 0.867, 18.631], [8.885, 4.709, 12.094], [4.921, 8.751, 15.489], [9.537, 7.651, 16.468], [7.298, 6.135, 16.823], [10.069, 7.82, 13.951], [6.394, 1.289, 12.93], [7.707, 4.25, 15.52], [6.294, 9.356, 11.167], [2.136, 7.501, 13.029], [4.77, 6.902, 13.638]]}, "notes_on_the_results": {"known_limit": "Where our DFT code holds a lanthanide's 4f shell in the core, it uses pslibrary's PAW files with an added f projector. That projector was set by agreement with VASP, so a repeat in VASP isn't wholly independent. "}, "run_times": ["melt and quench of 2 cells with the learned potential PET-MAD, 64 runs (161 atoms): 2,192 to 5,043 s each on 4 vCPUs (AMD EPYC, Intel Xeon).", "r²SCAN relaxation in our DFT code, 128 runs (161 atoms): 113 to 1,314 s each on 16 vCPUs (AMD EPYC, Intel Xeon).", "HSE06 single point in our DFT code, 4 runs (161 atoms): 537 to 1,134 s each on 16 vCPUs (AMD EPYC, Intel Xeon)."]}